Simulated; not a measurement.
{"formula": "TiO2", "space_group": "I4_1/amd", "property": "the optical frequencies, with the atoms that move in each", "method": {"name": "lattice dynamics at Γ, starting from the crystal as relaxed in revPBE", "program": "our DFT code", "run_in": "revPBE", "as_run": ["Our DFT code calculated the vibrations at Γ by perturbation theory in revPBE, for the relaxed crystal."], "in_general": "The harmonic frequencies at the zone centre of the primitive cell are calculated in the ground state's own method and magnetic order, for a metal or an insulator. They leave out the longitudinal shift, anharmonicity and the rest of the zone, so they can't show that a crystal is stable. Against 15 or more crystals' measurements, r²SCAN's and HSE06's highest frequency was typically 2 or 3% off, more if soft. Our DFT code gives the force constants, or VASP the forces on displaced atoms, from which our own scripts take them. The scripts impose the crystal's symmetry and the acoustic sum rule, and find the modes."}, "notes": ["Our DFT code calculated the vibrations at Γ by perturbation theory in revPBE, for the relaxed crystal."], "values": {"lowest_optical_vibration_at_Γ_in_cm⁻¹": 91, "highest_vibration_at_Γ_without_the_longitudinal_shift_in_cm⁻¹": 585}, "structure": {"origin_choice": 2, "cell": {"a": 3.817, "c": 9.775}, "sites": [["Ti", "4a", 0, 0.75, 0.125], ["O", "8e", 0, 0.25, 0.0809]], "relaxed_in": "revPBE", "starting_structure": "a measured one from the Crystallography Open Database"}, "notes_on_the_results": {"notes": ["Optical vibrations at Γ in cm⁻¹, each with the element that has the largest share of its kinetic energy: 91 (×2, 100% Ti), 178 (×2, 100% O), 185 (×2, 60% O), 287 (60% O), 350 (96% Ti), 381 (×2, 100% O), 471 (96% O), 486 (100% O), 513 (100% O), 585 (×2, 100% O). In a polar crystal these are the transverse frequencies.", "Each element's frequency in cm⁻¹, if one of its atoms moved in every primitive cell, all in step, with the other atoms held, as a root mean square over sites and directions: Ti 184 and O 392. That leaves out the forces between an atom and its own copies, the nearest 3.8 Å away, so an atom that moved alone could be far faster. The root mean square of all the frequencies at Γ, with the three acoustic ones as zero, is 337 cm⁻¹."]}, "run_times": {"this_calculation": ["Our DFT code, revPBE DFPT Γ-point phonons with their ground state (6 atoms, 200 k-points): 17 s on 4 vCPUs (Intel Xeon)."]}}